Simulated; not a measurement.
{"formula": "Sr3Fe2O5Br2", "space_group": "I4/mmm", "property": "lattice thermal conductivity", "of": {"temperature_K": 300}, "method": {"name": "the phonons' Boltzmann equation with three-phonon, four-phonon and isotope scattering but none by spins, and wave-like tunnelling between branches, on forces from r²SCAN+U+rVV10", "program": "The DFT code, phono3py 4.13 and FourPhonon 1.3, with our own scripts for the force constants", "known_error": "In our test of r²SCAN+rVV10 near 300 K on 14 crystals of layers or chains, and none of molecules, it was typically a factor of 1.4 from the measured value, and mostly too high. None of those was a metal or a magnet, or held hydrogen."}, "notes": ["The conductivity is a mean over directions, for the perfect lattice as it is at 0 K, whether or not that survives to this temperature.", "The force constants were fitted to the forces in 40 randomly displaced supercells, with Born charges found by perturbation theory with PBEsol+U, on the crystal as relaxed in that, with a U of 3.5 eV on Fe.", "The strongest bonds set the cubic forces' share, which says little of a loosely held atom.", "The carriers' medians are weighted by the heat that each mode carries, and that of the free path needn't be the product of the other two. These medians follow whichever modes still carry the heat, so more scattering can raise them.", "Branches are counted from the lowest at each wavevector.", "The phonons' mesh has 726 wavevectors, and a listed mode's share of the heat is that of all its equivalent wavevectors together. The modes nearest Γ also stand for the longer waves that the mesh misses, so their shares, and those of the lowest frequencies, depend on the mesh.", "Tunnelling between branches is in the conductivity, and is left out of the shares of the heat and of the medians.", "An element's sites are numbered in the order in which the structure lists them.", "The heat capacity and the diffusivity too are the vibrations' alone.", "Wavevectors q are in the reciprocal axes of the conventional cell.", "The remaining notes are on the crystal's structure and ground state.", "In our tests on oxides, the gap in r²SCAN with a U missed measured ones by 0.5 eV on average, and was about as often too wide as too narrow.", "r²SCAN+U+rVV10 can choose the wrong magnetic order, or give one to a crystal that really has none."], "caution": "Some of these results are doubtful; see the notes after them.", "values": {"conductivity_W_per_m_K": 3.1, "conductivity_by_axis_W_per_m_K": {"a": 4.0, "b": 4.0, "c": null}, "isotopically_pure_conductivity_W_per_m_K": 3.1, "conductivity_in_100_nm_grains_W_per_m_K": 2.5, "frequency_below_which_heat_is_carried_in_100_nm_grains_cm-1": {"50%": 89, "90%": 329}, "percent_of_heat_by_the_lowest_three_branches_in_100_nm_grains": 40, "lattice_thermal_diffusivity_mm2_per_s": 1.4, "isochoric_heat_capacity_MJ_per_m3_K": 2.16, "heat_carriers": {"median_free_path_nm": 12, "median_speed_km_per_s": 2.5, "median_lifetime_ps": 5.2, "percent_of_heat_capacity_that_carries_half_the_heat": 1.9}, "frequency_below_which_heat_is_carried_cm-1": {"50%": 68, "90%": 313}, "percent_of_heat_by_frequency_cm-1": {"0 to 50": 40, "50 to 100": 23, "100 to 150": 9, "150 to 200": 3, "200 to 250": 6, "250 to 300": 6, "300 to 350": 5, "350 to 400": 1, "400 to 450": 2, "over 450": 3}, "percent_of_heat_by_branch": {"1": 17, "2": 17, "3": 15, "4": 4, "5": 5, "6": 2, "7 to 36": 40}, "modes_that_carry_the_most_heat": [{"branch": 3, "at": "q = (1/11, 0, 0)", "equivalent_wavevectors": 4, "frequency_cm-1": 40, "speed_km_per_s": 4.9, "lifetime_ps": 17, "percent_of_heat": 3.9}, {"branch": 3, "at": "q = (1/11, 0, 1/3)", "equivalent_wavevectors": 8, "frequency_cm-1": 42, "speed_km_per_s": 4.3, "lifetime_ps": 13, "percent_of_heat": 3.6}, {"branch": 2, "at": "q = (1/11, 0, 1/3)", "equivalent_wavevectors": 8, "frequency_cm-1": 33, "speed_km_per_s": 3.6, "lifetime_ps": 14, "percent_of_heat": 2.8}, {"branch": 2, "at": "q = (1/11, 0, 0)", "equivalent_wavevectors": 4, "frequency_cm-1": 31, "speed_km_per_s": 3.8, "lifetime_ps": 17, "percent_of_heat": 2.3}, {"branch": 1, "at": "q = (1/11, 0, 1/3)", "equivalent_wavevectors": 8, "frequency_cm-1": 20, "speed_km_per_s": 2.4, "lifetime_ps": 27, "percent_of_heat": 2.3}, {"branch": 3, "at": "q = (0, 0, 1/3)", "equivalent_wavevectors": 2, "frequency_cm-1": 13, "speed_km_per_s": 2.8, "lifetime_ps": 110, "percent_of_heat": 1.8}, {"branch": 1, "at": "q = (1/11, 0, 0)", "equivalent_wavevectors": 4, "frequency_cm-1": 20, "speed_km_per_s": 2.7, "lifetime_ps": 24, "percent_of_heat": 1.6}, {"branch": 2, "at": "q = (1/11, 1/11, 1/3)", "equivalent_wavevectors": 8, "frequency_cm-1": 29, "speed_km_per_s": 2.7, "lifetime_ps": 17, "percent_of_heat": 1.5}], "heat_capacity_weighted_anharmonic_linewidth_percent_of_frequency": 3.6, "cubic_forces_at_classical_thermal_displacements_percent_of_harmonic": 16, "four_phonon_percent_of_heat_carrying_phonons_scattering": 14, "tunnelling_percent_of_conductivity": 11}, "structure": {"cell": {"a": 3.956, "c": 25.349}, "sites": [["Sr", "2a", 0, 0, 0], ["Sr", "4e", 0, 0, 0.1457], ["Fe", "4e", 0, 0, 0.4261], ["O", "2b", 0, 0, 0.5], ["O", "8g", 0, 0.5, 0.0836], ["Br", "4e", 0, 0, 0.3]], "relaxed_in": "r²SCAN+U+rVV10 (U = 2.5 eV on Fe)", "starting_structure": "a measured one from the Crystallography Open Database"}, "ground_state": {"method": "r²SCAN+U+rVV10", "program": "dft", "energy_above_hull_meV_per_atom": 0, "magnetic_order": "antiferromagnetic"}, "notes_on_the_results": {"notes": ["The lowest value by direction isn't settled, since much of it is tunnelling between modes, which this method overestimates across weakly bound layers or chains. So only the highest counts as a value.", "The forces are those of the antiferromagnetic state that was calculated, at 0 K. Its spins then have less symmetry than the crystal, so the fit averages the force constants over their domains, and misses the harmonic forces by 0.7%. Heat that the spins carry is left out, and so is their scattering of phonons. That scattering would lower the lattice's part, above all where the spins are disordered. In our test at 300 K, MnF₂, MnO and MnTe, and NiO and Fe₂O₃ with a U, came out at 0.7 to 1.4 times their measured conductivities, but Cr₂O₃ at 3.4 times.", "The conductivity would be 18% higher without four-phonon scattering, and unchanged in the relaxation-time approximation.", "Our own correction for the longest sound waves, which phono3py's mesh samples poorly, gives 9% of the conductivity.", "The grains' walls are taken to scatter every phonon. The conductivity in grains includes 0.34 W/(m K) of tunnelling, which was calculated again with the walls' scattering added to the modes' widths.", "Tunnelling isn't calculated again for the mean values without four-phonon scattering and with one isotope of each element, but is held at 0.34 W/(m K).", "By the fitted force constants, the lowest optical mode at Γ is 60 cm⁻¹, moving the atoms mostly perpendicular to c, with 43% of its kinetic energy on Sr (43% on Sr2) and 40% on Br; and the lowest mode of the waves that double the cell, at the zone-boundary point q = (0, 0, 1), is 26 cm⁻¹, moving the atoms mostly perpendicular to c, with 49% of its kinetic energy on Sr (28% on Sr2 and 21% on Sr1), 21% on Fe, 17% on Br and 14% on O (11% on O2). Under 40 cm⁻¹ the fit can be off by tens of cm⁻¹, and can hide a weak instability. A mode can be low because its atoms are heavy, so these shares needn't show which atom is held most loosely.", "A separate calculation of its harmonic spectrum, by frozen waves, found no imaginary mode at its own wavevectors."]}, "run_times": {"this_property": ["Drawing of randomly displaced supercells: 1 s on 4 vCPUs (AMD EPYC).", "r²SCAN+U+rVV10 single point, 44 runs (spin-polarised): from 14 s (72 atoms, 2 k-points) to 1.7 min (120 atoms, 2×2×2 k-mesh) on 16 vCPUs (AMD EPYC), summing to 23 min.", "PBEsol+U single point (24 atoms, 32 k-points, spin-polarised): 21 s on 4 vCPUs (AMD EPYC).", "PBEsol+U relaxation, 2 runs (24 atoms, spin-polarised): 13 s (32 k-points, 7 steps) and 16 s (100 k-points, 2 steps) on 16 vCPUs (AMD EPYC).", "PBEsol+U single point with band energies, 2 runs (24 atoms, 100 k-points, spin-polarised): 24 s (bands at 46 k-points) and 29 s (bands at 47 k-points) on 16 vCPUs (AMD EPYC).", "PBEsol+U DFPT permittivity and Born charges with their ground state (24 atoms, 48 k-points, further k-points of its own for the field's response, spin-polarised): 50 s on 16 vCPUs (AMD EPYC).", "phono3py and FourPhonon, phonon Boltzmann transport with three-phonon scattering and randomly sampled four-phonon processes, after a fit of force constants to given forces (12 atoms, 726 three-phonon q-points): 4.2 min on 16 vCPUs (AMD EPYC).", "Together these used 7.9 vCPU-hours."]}}